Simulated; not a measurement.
{"formula": "Mg8PtSi2", "space_group": "C2/m", "property": "optical response and colour of a metal", "method": {"name": "r²SCAN", "program": "dft", "known_error": "In our tests on 21 metals, its reflectance near 633 nm missed the measured one by 4 percentage points in the median, but by 19 to 28 in copper, TiN and AuAl₂, and in an earlier test by 38 in VN."}, "notes": ["The spectrum is that of independent particles, without local fields or spin–orbit coupling. The free electrons' damping isn't calculated, but taken as 0.1 eV. The transitions between bands are smeared by 0.1 eV, and their lifetimes, which would smooth peaks and dips, are left out.", "A reflectance is a flat surface's at normal incidence, and the colour is that of its mirror reflection in daylight. They and ε are means over polarisations. The film is free-standing and has that mean ε, and the sunlight is AM1.5G. The sphere is far smaller than the wavelength, and a value for a range is a mean over photon energy.", "The lowest plasmon is taken as the first energy at which ε₁ rises through zero with an ε₂ under 2, or under 5 if that zero is sharp. The strongest peak of energy loss can lie far higher. Over 8 eV ε₁ often grazes zero, so the plasmon can be many eV wide, and another zero could have counted. Its energy hasn't been tested against measurement."], "structure": {"cell": {"a": 15.771, "b": 4.428, "c": 6.605, "beta": 113.05}, "sites": [["Mg", "4i", 0.0922, 0, 0.4391], ["Mg", "4i", 0.1628, 0, 0.9425], ["Mg", "4i", 0.3109, 0, 0.718], ["Mg", "4i", 0.4726, 0, 0.1986], ["Pt", "2a", 0, 0, 0], ["Si", "4i", 0.321, 0, 0.3172]], "relaxed_in": "r²SCAN", "starting_structure": "a calculated one from the Alexandria database"}, "values": {"unscreened_plasma_energy_of_free_electrons_eV": 3.45, "least_unscreened_plasma_energy_over_polarisations_eV": 3.02, "polarisation_of_plasmon_and_onset": "in the direction in which the crystal conducts best", "lowest_plasmon_eV": 13.28, "interband_onset_eV": null, "reflectance_percent": {"450 nm": 68, "550 nm": 62, "633 nm": 59, "650 nm": 58}, "permittivity_at_633_nm": {"ε1": 4.8, "ε2": 30}, "interband_ε2": {"0.5 eV": 40, "0.75 eV": 31, "1 eV": 30, "1.25 eV": 38, "1.5 eV": 34, "2 eV": 31, "3 eV": 17, "5 eV": 4.1}, "colour_CIELAB": {"L*": 83, "a*": 0, "b*": -5, "C*": 5}, "sunlight_absorbed_by_an_opaque_piece_percent": 39, "daylight_through_a_10_nm_film_percent": 13, "width_of_hyperbolic_range_eV": 0.0, "absorption_of_a_small_sphere_in_water_um2_per_um3": {"400 to 700 nm": 9.8, "700 to 1350 nm": 3.9}, "mean_interband_ε2_from_800_to_2500_nm": 34}, "ground_state": {"method": "r²SCAN", "program": "dft", "energy_above_hull_meV_per_atom": 89, "magnetic_order": "none"}, "notes_on_the_results": {"notes": ["The free electrons' plasma energy is 3.45 eV (3.9 along b, 3.3 at 7° from a and 3.0 nearly perpendicular to the ab plane). The plasmon is given for light polarised in the direction in which the crystal conducts best. That polarisation's ε₁ first rises through zero at 0.95 eV, but with an ε₂ of 24 that is too damped to count as a plasmon. The lowest zero that is sharp, or has little loss, is the plasmon at 13.28 eV.", "Up to 8 eV, the mean ε₂ of the transitions between bands has a local peak of 39 at 1.3 eV. For light polarised in the direction in which the crystal conducts best, the ε₂ of the transitions between bands is already over 1 at 0.3 eV, the lowest energy that is looked at, so no onset is given. A clear window, in which it stays under 1 just above the plasmon, is looked for only where the plasmon lies under 5 eV.", "At 633 nm, by axis, ε is −5.3 + 28i perpendicular to the bc plane, 5.9 + 35i along c and 14 + 28i along b. Depending on the polarisation, the reflectance runs from 54 to 62%, a contrast of 7 points by the unrounded values.", "The absorption of a small sphere of it in water has no strong, clear peak between 0.5 and 5 eV, but rises to 98 μm² per μm³ by 5 eV. The sphere's plasmon needs ε₁ near −3.5 and a small ε₂.", "From 1.39 eV to 2.55 eV, ε₁ is negative for one polarisation and positive for another, and that is the widest of several such stretches. But to count as hyperbolic it has to be larger in size than ε₂ in both, and no such range is 0.05 eV wide. Within that stretch it comes nearest at 1.80 eV, where ε is −6.5 + 30i nearly perpendicular to the bc plane and 11 + 23i along b."]}, "run_times": {"this_property": ["r²SCAN single point with independent-particle optics (11 atoms, 320 k-points, 80-point k-mesh for the optics, 122 bands, k·p interpolation between the k-points): 59 s on 16 vCPUs (Intel Xeon)."]}}